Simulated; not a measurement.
{"formula": "CsOH·3H2O", "space_group": "P2_1/c", "property": "point defect", "of": {"defect": "Cl on O's site", "site": ["O", "4e", 0.002, 0.7067, 0.0973]}, "method": {"name": "HSE06 supercell at one k-point, with the atoms held where r²SCAN+rVV10 left them after a search in PBEsol, and corrected for its size", "program": "VASP 6.6.1, with our DFT code for the band gap and the permittivities, and pydefect 0.10.1 for the correction"}, "notes": ["Charges from +1 to −1 were calculated, in a supercell of 96 atoms whose images lie 10.4 Å apart. There, at one mean-value k-point, away from Γ, VASP relaxed 14 defect structures with PBEsol, and then, with r²SCAN+rVV10, the best at each charge that the defect held. A relaxation stops, often at its first step in the second functional, once it is predicted to gain under 4 meV more in the first or 8 meV in the second, and that gain is counted. One that runs out of steps may have up to 50 meV left. The size correction (after Kumagai and Oba) uses a static permittivity of 6.7 to 7.7 by axis. Of three sites it is on the one that is lowest at a charge of +1, by 0.09 and 0.16 eV in PBEsol. Its other charges were started only there, and on another site its levels may differ. Of the four sites that O has, only three were calculated.", "Only the nearest neighbours are listed, so longer bonds may be left out.", "The remaining notes are on the crystal's structure and ground state.", "The gap in r²SCAN+rVV10 is typically 20 to 30% too narrow, by our tests."], "caution": "Some of these results are doubtful; see the notes after them.", "structure": {"cell": {"a": 8.597, "b": 5.923, "c": 12.125, "beta": 127.78}, "sites": [["Cs", "4e", 0.1822, 0.1578, 0.2428], ["O", "4e", 0.002, 0.7067, 0.0973], ["O", "4e", 0.2696, 0.6281, 0.4361], ["O", "4e", 0.3042, 0.5345, 0.111], ["O", "4e", 0.4957, 0.1831, 0.1369], ["H", "4e", 0.1129, 0.1207, 0.4807], ["H", "4e", 0.1152, 0.6448, 0.1048], ["H", "4e", 0.3013, 0.6491, 0.0518], ["H", "4e", 0.3419, 0.5129, 0.5102], ["H", "4e", 0.3532, 0.6577, 0.4073], ["H", "4e", 0.4294, 0.6295, 0.263], ["H", "4e", 0.4235, 0.1724, 0.6268]], "relaxed_in": "r²SCAN+rVV10", "starting_structure": "a measured one from the Crystallography Open Database"}, "values": {"host_band_gap_eV": 6.51, "stable_charges": [1, -1], "transition_levels": [{"charges": "+1/-1", "above_valence_band_eV": 4.4, "below_conduction_band_eV": 2.11}]}, "ground_state": {"method": "r²SCAN+rVV10", "program": "our DFT code", "energy_above_hull_meV_per_atom": 0, "magnetic_order": "none"}, "notes_on_the_results": {"notes": ["VASP then ran HSE06 on three of the defect's structures and on the perfect cell, with the atoms held. Those are the states that were stable in r²SCAN or might become so, and the hybrid hasn't tested any other charge. The valence-band top is the perfect cell's highest level, moved by r²SCAN's step from its k-point to the true top, and the gap of 6.5 eV is HSE06's by our DFT code.", "As the Fermi level rises through the gap, the defect's charge goes from +1 to −1. (+1/−1) lies 4.40 eV above the valence-band top and 2.11 eV below the conduction-band bottom. It takes more than one electron at once (negative U), and there the charge 0 lies 1.99 eV higher by a hydrogen-like estimate.", "Counting from the valence-band top, the study from r²SCAN+rVV10's energies, in the same gap, has (+1/−1) at 4.21 eV.", "At a charge of +1, it has 2 H at 1.89 Å, where O had 2 H at 0.99 Å, and 2 H atoms have moved 0.8 to 0.9 Å away from the defect's site. At a charge of −1, it has 9 H at 2.36 to 3.13 Å and 2 Cs at 3.22 to 3.35 Å, where O had 9 H at 0.99 to 3.07 Å and 2 Cs at 3.05 to 3.18 Å, and lies 0.3 Å off the site, and 2 H atoms have moved 2.5 to 2.8 Å off their sites.", "HSE06 often makes so wide a gap too narrow, by a few tenths of an eV or, in the widest, by over 2 eV, so levels may lie further from one edge or both than is given, and one just inside the true gap may be missed.", "The remaining notes are on the crystal's structure and ground state.", "Its volume ends 6% smaller than in the measured structure from which it began. The calculation leaves out thermal and zero-point expansion."], "on_the_method": {"known_error": "Twenty donors' levels were 0.13 eV from measured ones on average, but the eight deeper than 0.1 eV were 0.3 off and the worst 1.2."}}, "run_times": {"this_property": ["Our DFT code, r²SCAN single point, 2 runs (48 atoms): 7 s (24 k-points) and 13 s (80 k-points) on 16 vCPUs (AMD EPYC).", "Our DFT code, r²SCAN single point with band energies, 2 runs (48 atoms, 24 k-points): 8 s (bands at 21 k-points) and 16 s (bands at 72 k-points) on 16 vCPUs (AMD EPYC).", "Our DFT code, HSE06 single point with band energies (48 atoms, 12 k-points, bands at 2 k-points): 1.9 min on 16 vCPUs (AMD EPYC).", "Our DFT code, r²SCAN single point with band energies (48 atoms, 48 k-points, bands at 4 k-points): 9 s on 16 vCPUs (AMD EPYC).", "Our DFT code, r²SCAN DFPT Γ-point phonons, permittivity and Born charges with their ground state (48 atoms, 24 k-points, further k-points of its own for the field's response): 74 s on 16 vCPUs (AMD EPYC).", "pydefect, finite-size charge corrections, 17 runs: 2 to 4 s each on 4 vCPUs, summing to 47 s.", "Its runs, timed or not, include those on the perfect crystal, and the semilocal search for the defect's structures."]}}